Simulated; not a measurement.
{"molecule": "Li(dmae)", "what": "How (2-dimethylaminoethoxo)lithium ionises, takes up an electron and breaks into ions, in the gas", "formula": "C4H10LiNO", "ligands": {"dmae": "2-dimethylaminoethoxo"}, "about": "Each species is calculated as one molecule in vacuum, in its lowest form found. Molecules are chosen to fill series, and some have never been made.", "series": ["The ions of M(dmae), in the gas", "The ions of LiX, in the gas", "Ions by the loss of dmae from M(dmae), in the gas", "Ions by the loss of X from LiX, in the gas"], "method": {"program": "PySCF 2.15.1, with density fitting. Our own code converges most of its orbitals, by direct minimisation, moves the atoms, and does some of its sums in a faster order.", "structures": "Relaxed in ωB97X-D3(BJ) and def2-TZVP (def2-SVP on C and H past 12 atoms), with core potentials beyond Kr, and with diffuse s and p functions for an anion. Differences of its forces gave the harmonic vibrations. Hirshfeld's charges and spins rest on spherical, spin-restricted Hartree–Fock atoms in their ground configurations, with fractional fillings.", "search": "A neutral's shapes, conformers and spins were searched with the learned potential OrbMol-v2, and then with DFT. Each ion was relaxed in its likely spins, first in def2-SVP, from the neutral's structure, from forms that the potential proposed and, with up to 8 atoms, from stretched and bent ones. It's the lowest form that any start reached, even if its bonds changed. Other isomers weren't searched for, and may lie lower. dmae⁺ was also given a start with a hydrogen moved on to its N. For dmae⁺, a low form with other bonds that the search had passed over was then tried in ωB97M-V. Whatever its spin, such a further form is given only if, with the shared terms, it's over 0.05 eV below the first in ωB97M-V, and below it in another functional too.", "energies": "Differences of single points on those structures, with all electrons and scalar relativity (X2C), in x2c-TZVPPall with diffuse s, p and d functions (on H, x2c-TZVPall with a diffuse s). Each electronic state is the lowest found in ωB97X-D3(BJ), and the other methods start from it. Open shells are unrestricted, and so is a singlet where that was found to lower it. The main method is ωB97M-V, whose VV10 term is added after convergence, and B2GP-PLYP is a double hybrid. Each species has the spin that is lowest in ωB97M-V, unless all three other functionals put another lower. PBE0, and r²SCAN more so, tend to spread a hole or an extra electron too widely, which makes such ions too stable. An anion counts only if it holds its electron, in ωB97M-V and at its own structure, since the energy of one that doesn't depends on the basis.", "CCSD(T)": "On BHandHLYP's determinant of the same state, in x2c-QZVPPall with diffuse s to f functions (on H, x2c-TZVPPall with diffuse s and p). The empty orbitals are cut to the natural ones with fillings over about 10⁻⁴, and MP2 adds the rest. The valence is correlated, with the outer core of groups 1 to 12 and the filled d shell of groups 13 and 14. It isn't extrapolated to a complete basis.", "shared_terms": "Every method's value includes the same spin–orbit shift, from two-component X2C with Boettger's screening, in a split-valence basis, with 30% exact and 70% non-collinear Slater exchange, whose spin part is scaled where a transition metal's spin would otherwise change. In tests that scaling itself lowered a state by up to 0.14 eV (2% of an ionisation energy), and which states had it isn't recorded. The shift can also miss much of a degenerate level's lowering, which matters most in small radicals of heavy metals. Adiabatic values and thresholds are for 0 K, with the same unscaled zero-point energies. Vertical ones have none. An affinity is positive where the anion lies below the neutral.", "neutrals_whose_search_was_refined_in_PBE0-D3(BJ)_in_dft": ["Li(dmae)", "dmae"]}, "checks_against_measurements": ["On 58 measured vertical ionisation energies of main-group molecules (all closed-shell, and mostly halides, hydrides and organics), ωB97M-V is off by a mean of 0.14 eV (1.3%), which passes the limit of 3% that was set beforehand, as do its trends. It had no case like this one, so this counts as unchecked.", "On 34 measured adiabatic ionisation energies of main-group molecules (mostly small hydrides, halides and alkyls, and none of Ga, In, Sn or Zn), ωB97M-V is off by a mean of 0.16 eV (1.6%), which passes the limit of 3% that was set beforehand, as do its trends. It had no case like this one, so this counts as unchecked.", "On 16 measured thresholds of dissociative ionisation (of halomethanes, three hydrides and three carbonyls), ωB97M-V is off by a mean of 0.25 eV (2.1%), which passes the limit of 3% that was set beforehand, as do its trends. It had no case like this one, so this counts as unchecked.", "Vertical affinities and the other thresholds have no check of their own."], "check_of_the_search": "120 of these molecules, of up to 25 atoms, were drawn at random and calculated again from other starts, with twice the search. Of 63 main-group ones, 59 kept their ionisation energies and adiabatic affinity within 0.05 eV (about 0.5% of an ionisation energy), and in 1 a value changed by over 0.2 eV or only one search found the ion. Of 57 with a transition metal, 54 kept their ionisation energies and adiabatic affinity within 0.05 eV (about 0.5% of an ionisation energy), and in none a value changed by over 0.2 eV or only one search found the ion.", "check_in_a_second_code": "Psi4 1.11 repeated ωB97M-V's single points for 56 small molecules drawn at random, from its own first guess and with no search for the electronic state. Of 99 adiabatic ionisation energies and affinities, 88 agree within 0.02 eV (about 0.2% of an ionisation energy, or 1% of an affinity), and 9 differ by over 0.1 eV. In 8 of those Psi4's total energies are the higher, as they would be if it stopped in a higher state. The median difference is 0.3 meV. ", "ionisation": {"vertical_ionisation_energy": {"eV": {"ωB97M-V": 7.65, "PBE0-D3(BJ)": 7.51, "r²SCAN-D4": 7.48, "B2GP-PLYP-D3(BJ)": 7.71, "CCSD(T)": 7.77}, "agreement": "They agree on its sign, and span 0.29 eV (4% of ωB97M-V's).", "of_which_eV": {"spin–orbit": 0.0}}, "adiabatic_ionisation_energy": {"eV": {"ωB97M-V": 7.27, "PBE0-D3(BJ)": 7.16, "r²SCAN-D4": 7.13, "B2GP-PLYP-D3(BJ)": 7.33, "CCSD(T)": 7.4}, "agreement": "They agree on its sign, and span 0.27 eV (4% of ωB97M-V's).", "of_which_eV": {"zero-point": -0.04, "spin–orbit": 0.0}}, "the_ion's_relaxation_from_the_neutral's_structure_in_ωB97M-V_eV": -0.34, "the_orbital_that_is_emptied_in_ωB97M-V": {"percent_on": {"O 2p": 79, "H 1s": 15}, "rms_radius_Å": 1.3, "without_that_electron_it_is_a": "doublet"}}, "attachment": {"notes": ["At the neutral's structure, Li(dmae)⁻ isn't bound in these calculations, so no vertical affinity is given.", "The lowest form found of Li(dmae)⁻ doesn't hold its electron in ωB97M-V.", "With its dipole of 5.6 D in ωB97M-V, the neutral may hold an electron very weakly at its own structure, farther out than these bases reach."]}, "breaking": {"a_threshold_is": "The least energy that an electron has to bring, for two parts at rest in their lowest forms. An ion can appear later than that, since no barrier or rate of breaking is calculated, and attachment happens only at the molecule's resonances, which aren't calculated either. A negative threshold means that the step gives out energy. To break a bond into neutrals or an ion pair, an electron usually has to excite the molecule first, which can take several eV more than the energy given. Only the breaks that are listed were calculated, and another, such as one within a ligand or the loss of H2 or HX, may need less.", "breaks": [{"parts": [{"species": "Li", "name": "lithium atom", "spins": {"Li": "doublet", "Li⁺": "singlet", "Li⁻": "singlet"}, "in_ωB97M-V_eV": {"adiabatic ionisation energy": 5.35, "adiabatic electron affinity": 0.47}}, {"species": "dmae", "name": "2-dimethylaminoethoxyl radical", "spins": {"dmae": "doublet", "dmae⁺": "singlet", "dmae⁻": "singlet"}, "in_ωB97M-V_eV": {"adiabatic ionisation energy, to dmae⁺ (rearranged)": 4.69, "adiabatic electron affinity": 1.74}, "notes": ["dmae⁺ has 1 stretched or broken C–H bond (2.31 Å) and 1 new N–H contact at a bonding distance (1.03 Å).", "In the search's def2-SVP, the lowest form with the neutral's bonds is a triplet 3.1 eV higher, which may not be a minimum."]}], "thresholds": [{"bond dissociation energy at 0 K": "Li(dmae) → Li + dmae", "eV": {"ωB97M-V": 4.26, "PBE0-D3(BJ)": 3.92, "r²SCAN-D4": 3.8, "B2GP-PLYP-D3(BJ)": 4.33, "CCSD(T)": 4.39}, "agreement": "They agree on its sign, and span 0.59 eV (14% of ωB97M-V's).", "of_which_eV": {"zero-point": -0.12, "spin–orbit": 0.0}}, {"dissociative ionisation": "e⁻ + Li(dmae) → Li⁺ + dmae + 2 e⁻", "eV": {"ωB97M-V": 9.61, "PBE0-D3(BJ)": 9.49, "r²SCAN-D4": 9.19, "B2GP-PLYP-D3(BJ)": 9.79, "CCSD(T)": 9.77}, "agreement": "They agree on its sign, and span 0.60 eV (6% of ωB97M-V's).", "of_which_eV": {"zero-point": -0.12, "spin–orbit": 0.0}, "dissociation_energy_of_Li(dmae)⁺_into_these_in_ωB97M-V_eV": 2.34}, {"dissociative ionisation": "e⁻ + Li(dmae) → Li + dmae⁺ (rearranged) + 2 e⁻", "eV": {"ωB97M-V": 8.94, "PBE0-D3(BJ)": 8.81, "r²SCAN-D4": 8.87, "B2GP-PLYP-D3(BJ)": 8.88, "CCSD(T)": 8.99}, "agreement": "They agree on its sign, and span 0.18 eV (2% of ωB97M-V's).", "of_which_eV": {"zero-point": 0.01, "spin–orbit": 0.0}, "dissociation_energy_of_Li(dmae)⁺_into_these_in_ωB97M-V_eV": 1.67}, {"dissociative attachment": "e⁻ + Li(dmae) → Li⁻ + dmae", "eV": {"ωB97M-V": 3.79, "PBE0-D3(BJ)": 3.43, "r²SCAN-D4": 3.36, "B2GP-PLYP-D3(BJ)": 3.89, "CCSD(T)": 3.77}, "agreement": "They agree on its sign, and span 0.53 eV (14% of ωB97M-V's).", "of_which_eV": {"zero-point": -0.12, "spin–orbit": 0.0}}, {"dissociative attachment": "e⁻ + Li(dmae) → Li + dmae⁻", "eV": {"ωB97M-V": 2.52, "PBE0-D3(BJ)": 2.36, "r²SCAN-D4": 2.3, "B2GP-PLYP-D3(BJ)": 2.51, "CCSD(T)": 2.55}, "agreement": "They agree on its sign, and span 0.25 eV (10% of ωB97M-V's).", "of_which_eV": {"zero-point": -0.17, "spin–orbit": 0.0}}, {"ion pair": "e⁻ + Li(dmae) → Li⁺ + dmae⁻ + e⁻", "eV": {"ωB97M-V": 7.88, "PBE0-D3(BJ)": 7.92, "r²SCAN-D4": 7.69, "B2GP-PLYP-D3(BJ)": 7.97, "CCSD(T)": 7.93}, "agreement": "They agree on its sign, and span 0.28 eV (4% of ωB97M-V's).", "of_which_eV": {"zero-point": -0.17, "spin–orbit": 0.0}}]}], "notes": ["In ωB97M-V the lowest dissociative ionisation here is e⁻ + Li(dmae) → Li + dmae⁺ (rearranged) + 2 e⁻, at 8.94 eV. It's the lowest in the other methods too.", "Of the thresholds given, the lowest whose ion keeps its own bonds is e⁻ + Li(dmae) → Li⁺ + dmae + 2 e⁻, at 9.61 eV.", "In ωB97M-V the lowest dissociative attachment here is e⁻ + Li(dmae) → Li + dmae⁻, at 2.52 eV. It's the lowest in the other methods too."]}, "structures": [{"species": "Li(dmae)", "spin": "singlet", "in_ωB97X-D3(BJ)": {"parts": [{"part": "Li", "count": 1, "Hirshfeld_charge_e": 0.45}, {"part": "dmae", "count": 1, "distances_Å": {"Li–O": 1.697, "Li–N": 2.03}, "Hirshfeld_charge_e": -0.45}], "angles_degrees": {"N–Li–O": [97]}, "zero_point_energy_eV": 3.969, "atoms_Å": "Li 0.000 0.000 0.000; O 0.681 0.997 -1.193; C 1.696 0.319 -1.823; C 2.209 -0.859 -0.968; N 1.089 -1.662 -0.414; C 0.362 -2.355 -1.482; C 1.579 -2.625 0.570; H 2.590 0.952 -2.035; H 1.395 -0.082 -2.824; H 2.905 -1.515 -1.535; H 2.761 -0.453 -0.103; H 1.019 -3.052 -2.038; H -0.469 -2.935 -1.050; H -0.049 -1.624 -2.192; H 2.287 -3.351 0.122; H 2.100 -2.097 1.383; H 0.736 -3.188 1.001"}}, {"species": "Li(dmae)⁺", "spin": "doublet", "⟨S²⟩_in_ωB97M-V": 0.75, "starts_relaxed": {"by the learned potential": 14, "by DFT": 2}, "in_ωB97X-D3(BJ)": {"parts": [{"part": "Li", "count": 1, "Hirshfeld_charge_e": 0.57, "Hirshfeld_spin": 0.01}, {"part": "dmae", "count": 1, "distances_Å": {"Li–O": 1.937, "Li–N": 1.997}, "Hirshfeld_charge_e": 0.42, "Hirshfeld_spin": 0.99}], "angles_degrees": {"N–Li–O": [90]}, "zero_point_energy_eV": 3.928, "atoms_Å": "Li 0.000 0.000 0.000; O 0.730 -0.556 -1.706; C 1.757 -1.434 -1.469; C 2.310 -1.364 -0.045; N 1.222 -1.264 0.949; C 1.760 -0.813 2.248; C 0.537 -2.561 1.119; H 2.538 -1.326 -2.250; H 1.308 -2.431 -1.713; H 2.967 -2.232 0.151; H 2.935 -0.461 0.040; H 2.241 0.170 2.136; H 2.505 -1.525 2.645; H 0.941 -0.726 2.976; H 0.086 -2.895 0.173; H 1.237 -3.342 1.467; H -0.266 -2.460 1.863"}}], "run_times": ["ωB97X-D3(BJ) relaxations of a neutral species, with its vibrations, and its single points in four functionals and with spin–orbit coupling, and its ions at that structure, its Hartree–Fock orbitals and its dipole in small fields, in PySCF, 2 runs (16 to 17 atoms): 630 to 694 s each on 8 vCPUs (AMD EPYC).", "CCSD(T) in a quadruple-zeta basis, in PySCF, 9 runs (16 to 17 atoms): 281 to 1,252 s each on 16 vCPUs (AMD EPYC, Intel Xeon).", "search over the ions' shapes, conformers and spins, with the learned potential OrbMol-v2, 2 runs (16 to 17 atoms): 37 to 144 s each on 4 vCPUs (AMD EPYC).", "ωB97X-D3(BJ) relaxations of a cation, with its vibrations, and its single points in four functionals and with spin–orbit coupling, in PySCF, 2 runs (16 to 17 atoms): 469 to 801 s each on 8 vCPUs (AMD EPYC, Intel Xeon).", "ωB97X-D3(BJ) relaxations of an anion, in PySCF (17 atoms): 529 s on 8 vCPUs (Intel Xeon).", "ωB97X-D3(BJ) relaxations of a neutral species, with its vibrations, and its single points in four functionals and with spin–orbit coupling, and its ions at that structure, its Hartree–Fock orbitals and its dipole in small fields, in PySCF (1 atoms): 17 s on 4 vCPUs (AMD EPYC).", "CCSD(T) in a quadruple-zeta basis, in PySCF, 3 runs (1 atoms): 4 to 8 s each on 4 vCPUs (AMD EPYC).", "ωB97X-D3(BJ) relaxations of a cation, with its vibrations, and its single points in four functionals and with spin–orbit coupling, in PySCF (1 atoms): 6 s on 4 vCPUs (AMD EPYC).", "ωB97X-D3(BJ) relaxations of an anion, with its vibrations, and its single points in four functionals and with spin–orbit coupling, in PySCF (1 atoms): 10 s on 4 vCPUs (AMD EPYC).", "ωB97X-D3(BJ) relaxations of an anion, with its vibrations, and its single points in four functionals and with spin–orbit coupling, in PySCF (16 atoms): 386 s on 8 vCPUs (AMD EPYC).", "ωB97X-D3(BJ) relaxations of a cation, with a single point in ωB97M-V, in PySCF (16 atoms): 28 s on 4 vCPUs (AMD EPYC)."]}